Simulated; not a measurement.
{"property": "capture of carriers at a defect's level", "host": "silicon", "formula": "Si", "space_group": "Fd-3m", "defect": "Tc on a site of Si", "symbol": "Tc_Si", "level": "(0/-1)", "series": ["Capture at the levels of Tc_Si in silicon", "Capture at the (0/-1) level of Tc_Si in silicon, alone and with a neighbouring defect", "Capture at the (0/-1) level of defects on a site of Si in silicon", "Capture at the (0/-1) level of Tc on a group-IV site, in several hosts"], "method": "Every value is calculated by DFT, and not measured, in our plane-wave PAW DFT code. Each is under its method's name: the screened hybrid HSE06; DD-r²SCAN, which is r²SCAN with a share of 1/ε∞ = 0.089 of unscreened exact exchange; the middle-range hybrid HISS; or plain r²SCAN, whose gap is too narrow. The cell has 216 sites, on r²SCAN's lattice, with a shifted 2×2×2 k-mesh and smooth cutoffs centred on 330 eV (HSE06 and HISS) and 480 eV (DD-r²SCAN and r²SCAN). Each charge's start came from a search of many sites, shapes and spins in r²SCAN and HSE06. HSE06 relaxed those starts. To find two states that a downhill path joins, one charge's structure is then given the other charge and relaxed. Each method relaxed both states at those spins, and followed each along the line through the minima, with closed shells kept unpolarised. Lower electronic states were searched for at both minima's structures, and not at the other points. The points take a looser SCF tolerance than the default, which moved a test's energy by under 0.2 meV. Where the carrier leaves its orbital on the defect, the difference of the two curves is extended as a straight line. Levels have Kumagai and Oba's correction (Phys. Rev. B 89, 195205), and count from that method's own band edges. Cross-sections follow Alkauskas, Yan and Van de Walle (Phys. Rev. B 90, 075202), on each method's anharmonic curves. All take HSE06's electron–phonon coupling with the bands within 26 meV of the edge, uncorrected for the cell's charge, and a point charge's Sommerfeld factor at HSE06's harmonic mean mass. That analysis is by our own code. There is no spin–orbit coupling, dispersion term, vibrational entropy or narrowing of the gap by vibrations.", "lab_check": {"result": "This kind missed most of the marks that were set before it was compared with measurements. Only its levels passed. The figures are HSE06's, mostly for Si, Ge and GaN, and no gate oxide or silicon nitride was checked.", "levels": "Passed in HSE06 and DD-r²SCAN, and missed in the other two. 55 of 57 were found, and missed by 0.13 eV on average (10% of the gap), and by up to 0.67. DD-r²SCAN's missed by 0.13, HISS's by 0.18 and r²SCAN's by 0.28. Differences within a host missed by 0.14 eV, which is 90% of their mean size, though those over 0.2 eV had the right sign in 93% of pairs. The only three in oxides (Ga₂O₃ and ZnO) were all about 0.4 eV too shallow (34 to 71% of their depth). HSE06's gaps of GaN and AlN are 8% too narrow, and the other hybrids' 5 to 16% too wide. Oxides' gaps may be further off.", "relaxation_energies": "Missed. 20 were too large by 0.17 eV on average (53% of the measured mean), as an offset and not a factor, and the other hybrids' were larger still. In GaN about 0.07 eV of that comes from how the measured ones are defined. Changes within a host were good to 28%, and those over 0.1 eV had the right sign in 96% of pairs. Ten phonon energies were 37% too low, largely as they leave out the ions beyond the cell.", "light": "Missed. All 16 energies were too low, by 0.45 eV on average (17%; DD-r²SCAN's missed by 12% and HISS's by 11%) and by up to 1.3 in ZnO, though changes over 0.2 eV within a host all had the right sign. Ten widths in GaN were within 11% on average, but their order was unreliable.", "cross_sections": "Missed badly. 30 of 44 got a value. The 16 that release under three times their relaxation energy were off by a median factor of 10, and by up to 10⁵. The other 14 were off by a median factor of about 6,000, and by up to 10¹⁰ or more, nearly all too low, as were all 7 at attractive centres.", "barriers": "Missed. The cross-sections' own had a value for only 11, which missed by 0.02 eV on average, or as much as their size. Of the 16 classical barriers on the curves, 8 were under 0.1 eV, and the rest were 0.12 to 2.3 eV. So a high barrier or a small cross-section here doesn't show that the real capture is slow."}, "known_error": "A random sample, of 69 levels of 25 defects, was repeated in HSE06 in a cell about twice as large, at one k-point. In gaps over 2 eV the levels moved by 0.3% of the gap on average, the relaxation energies by 1.5% of their mean and the barriers by 5% of theirs. In narrower gaps those were 1.3%, 7% and 27%, the last mostly in a few cases. Cross-sections typically moved under twofold, but at worst by over 10⁵ (in Ge). By the later, fuller set of those repeats, about one in nine distances between the minima, and one in seven Huang–Rhys factors, moved by 10% or more. Searching 26 crossings in all coordinates changed their barriers by about 20% of their mean, and lowered 5 by over 0.1 eV. In a small cell, VASP's HSE06 repeated 172 sums of the two relaxation energies to 0.3% of their mean in the wider gaps, and to 0.5% in the narrower. In one more it ended in another electronic state, and was 55% higher. A barrier that rests on an extended curve is rough. Searching 47 defects again, with three times the random moves, found a state that was over 0.1 eV lower at 5 of their 154 stable charges (3%), all in oxides.", "definitions": "Q is the mass-weighted distance along the straight line from the higher charge's minimum (x = 0) to the lower's (x = 1). A charge's relaxation energy is its energy at the other's structure above its own minimum. Its phonon energy is from the cell's curvature along Q about that minimum, and its Huang–Rhys factor counts the phonons in its relaxation. A barrier on the curves is the least classical energy at which the two states meet, with the carrier at its band's edge. Tunnelling or a crossing off the line can make a real activation energy far lower, and a repulsive centre's field adds to it. Marcus's is (released − λ)²/4λ, for the mean relaxation energy λ, where the two are within twofold. A capture is inverted if it releases more than the final charge's relaxation energy. Light's energies are vertical ones, between the level and that band's edge. They're given where they lie in the gap and both charges keep the carrier on the defect, and don't show that it glows. A width is at half height, for a Gaussian. It takes one vibration along the line for all those in the cell, and so is narrower than they would give wherever soft and stiff ones both take part. A cross-section is for direct capture by many phonons alone, into one final structure, and is the coefficient over √(3kT/m), with the density-of-states mass. It leaves out capture through excited or hydrogen-like states, other vibrations, Auger capture and light, so a real one can be far larger. The carrier is taken to be in its band, though many oxides trap holes by themselves. A host's atom between the sites, with an empty site beside it, has sometimes just swung aside by about 1 Å, with its bonds whole. A small v is a vacancy.", "band_gap_eV": {"HSE06": 1.14, "DD-r²SCAN": 1.15, "HISS": 1.42, "r²SCAN": 0.77}, "level_above_valence_band_eV": {"HSE06": 0.47, "DD-r²SCAN": 0.44, "HISS": 0.78, "r²SCAN": 0.2}, "distance_between_the_minima_u½Å": {"HSE06": 0.64, "DD-r²SCAN": 0.63, "HISS": 0.63, "r²SCAN": 0.6}, "longest_move_of_an_atom_Å": {"HSE06": 0.04, "DD-r²SCAN": 0.04, "HISS": 0.04, "r²SCAN": 0.04}, "states": [{"charge": 0, "net_spin_μB": 1, "structure_in_HSE06": "One Tc lies on a 4-fold site of Si, with 4 Si at 2.37 Å.", "relaxation_energy_eV": {"HSE06": 0.07, "DD-r²SCAN": 0.06, "HISS": 0.07, "r²SCAN": 0.05}, "phonon_energy_meV": {"HSE06": 36, "DD-r²SCAN": 36, "HISS": 38, "r²SCAN": 35}, "Huang_Rhys_factor": {"HSE06": 1.8, "DD-r²SCAN": 1.8, "HISS": 1.9, "r²SCAN": 1.5}}, {"charge": -1, "net_spin_μB": 0, "structure_in_HSE06": "One Tc lies on a 4-fold site of Si, with 4 Si at 2.33 Å.", "relaxation_energy_eV": {"HSE06": 0.07, "DD-r²SCAN": 0.07, "HISS": 0.07, "r²SCAN": 0.06}, "phonon_energy_meV": {"HSE06": 38, "DD-r²SCAN": 38, "HISS": 39, "r²SCAN": 37}, "Huang_Rhys_factor": {"HSE06": 1.8, "DD-r²SCAN": 1.7, "HISS": 1.8, "r²SCAN": 1.5}}], "electron_capture": {"reaction": "Tc_Si(0) + e⁻ → Tc_Si(-1)", "centre": "neutral", "energy_released_eV": {"HSE06": 0.67, "DD-r²SCAN": 0.71, "HISS": 0.64, "r²SCAN": 0.58}, "barrier_on_the_curves_eV": {"HSE06": 1.28, "DD-r²SCAN": 1.51, "HISS": 1.08, "r²SCAN": 1.13}, "Marcus's_barrier_eV": {"HSE06": 1.34, "DD-r²SCAN": 1.6, "HISS": 1.12, "r²SCAN": 1.23}, "emitted_light_eV": {"HSE06": 0.6, "DD-r²SCAN": 0.64, "HISS": 0.56, "r²SCAN": 0.52}, "its_width_at_0_K_eV": {"HSE06": 0.12, "DD-r²SCAN": 0.12, "HISS": 0.12, "r²SCAN": 0.11}, "absorbed_light_that_frees_the_carrier_eV": {"HSE06": 0.73, "DD-r²SCAN": 0.77, "HISS": 0.71, "r²SCAN": 0.63}, "doubts_on_the_cross_section": "In HSE06 the capture releases over three times its relaxation energy, where one vibration gives far too little, and other routes usually take over. With the coupling at Tc_Si(0) instead, HSE06 gives 8.3e-23 cm².", "direct_multiphonon_cross_section_at_300_K_cm²": {"HSE06": 3.3e-24, "DD-r²SCAN": "under 1e-24", "HISS": 4.7e-23, "r²SCAN": 3.9e-23}, "in_HSE06": {"coupling_eV_per_u½Å": 0.0096, "coupling_taken_at": "Tc_Si(-1)", "Sommerfeld_factor_at_300_K": 1.0, "coefficient_at_300_K_cm³_per_s": 6.7e-17, "cross_section_cm²": {"150 K": "under 1e-24", "450 K": 5.1e-23}, "its_activation_energy_near_300_K_eV": 0.15}}, "hole_capture": {"reaction": "Tc_Si(-1) + h⁺ → Tc_Si(0)", "centre": "attractive", "energy_released_eV": {"HSE06": 0.47, "DD-r²SCAN": 0.44, "HISS": 0.78, "r²SCAN": 0.2}, "barrier_rests_on_an_extended_curve_in": "HSE06, DD-r²SCAN and HISS", "barrier_on_the_curves_eV": {"HSE06": 0.71, "DD-r²SCAN": 0.65, "HISS": 2.02, "r²SCAN": 0.11}, "Marcus's_barrier_eV": {"HSE06": 0.61, "DD-r²SCAN": 0.54, "HISS": 1.78, "r²SCAN": 0.09}, "emitted_light_eV": {"HSE06": 0.41, "DD-r²SCAN": 0.37, "HISS": 0.71, "r²SCAN": 0.14}, "its_width_at_0_K_eV": {"HSE06": 0.12, "DD-r²SCAN": 0.11, "HISS": 0.12, "r²SCAN": 0.1}, "absorbed_light_that_frees_the_carrier_eV": {"HSE06": 0.54, "DD-r²SCAN": 0.5, "HISS": 0.86, "r²SCAN": 0.25}, "doubts_on_the_cross_section": "In HSE06 the capture releases over three times its relaxation energy, where one vibration gives far too little, and other routes usually take over. The coupling along the line is very weak, as it is where symmetry forbids it, so other vibrations, or a band just past the edge, may carry the capture. An attractive centre often captures much faster through its hydrogen-like states.", "direct_multiphonon_cross_section_at_300_K_cm²": {"HSE06": 3e-24, "DD-r²SCAN": 8e-24, "HISS": "under 1e-24", "r²SCAN": 1.2e-20}, "in_HSE06": {"coupling_eV_per_u½Å": 0.0, "coupling_taken_at": "Tc_Si(0)", "Sommerfeld_factor_at_300_K": 6.9, "coefficient_at_300_K_cm³_per_s": 4.7e-17, "cross_section_cm²": {"150 K": 1.1e-24, "450 K": 9.7e-24}, "its_activation_energy_near_300_K_eV": 0.06}}, "agreement_between_methods": {"the_level_lies": {"in the gap's lower half": "HSE06, DD-r²SCAN and r²SCAN", "in the gap's upper half": "HISS"}, "the_lower_barrier_on_the_curves_is": {"the hole's": "HSE06, DD-r²SCAN and r²SCAN", "the electron's": "HISS"}, "the_electron's_capture_is": {"inverted": "HSE06, DD-r²SCAN, HISS and r²SCAN"}, "the_hole's_capture_is": {"inverted": "HSE06, DD-r²SCAN, HISS and r²SCAN"}, "range_of_λ_among_the_hybrids_as_percent_of_its_mean": 10}, "atoms_in_HSE06": {"orbital_that_takes_the_carrier": "By Löwdin's projections at x = 0.5 and one k-point, which can make like atoms differ, it has 75% on Tc1 (mostly d), and 2% on the half of the atoms that is furthest from the defect.", "bonds_and_near_distances_that_change_most_Å_from_0_to_-1": ["Si4–Tc1 2.372 → 2.331", "Si2–Tc1 2.372 → 2.331", "Si3–Tc1 2.372 → 2.331", "Si1–Tc1 2.372 → 2.331", "Si8–Si6 2.363 → 2.356", "Si7–Si5 2.363 → 2.356"], "columns": "atom | place at x = 0, in Å from the defect's middle | move to x = 1, in Å | moments at x = 0 and 1, in μB", "nearest_atoms": ["Tc1 | 0.00 0.00 0.00 | 0.00 0.00 0.00 | 0.91 0.00", "Si1 | 1.36 -1.37 -1.37 | -0.02 0.03 0.03 | 0.00 0.00", "Si2 | 1.36 1.37 1.37 | -0.02 -0.03 -0.03 | 0.00 0.00", "Si3 | -1.36 -1.37 1.37 | 0.02 0.03 -0.03 | 0.00 0.00", "Si4 | -1.36 1.37 -1.37 | 0.02 -0.03 0.03 | 0.00 0.00", "Si5 | -0.02 -2.73 -2.73 | 0.02 0.01 0.01 | 0.01 0.00", "Si6 | 0.02 2.73 -2.73 | -0.03 -0.01 0.01 | 0.01 0.00", "Si7 | 1.36 -4.08 -4.08 | 0.00 0.00 0.00 | 0.00 0.00", "Si8 | -1.36 4.08 -4.08 | 0.00 0.00 0.00 | 0.00 0.00"]}, "curves_in_HSE06": {"columns": "x | Q in u½Å | the cell's energy in eV above its own minimum, of Tc_Si(0) | of Tc_Si(-1). Brackets mark a point that the curve leaves out, as one charge's electrons are changing their state there or before it, and a dash one that wasn't obtained.", "points": ["-6.86 | -4.40 | 2.576 | 3.493", "-4.90 | -3.14 | 1.382 | 2.071", "-3.12 | -2.00 | 0.584 | 1.057", "-1.46 | -0.94 | 0.134 | 0.395", "0.00 | 0.00 | 0.000 | 0.068", "0.25 | 0.16 | 0.004 | 0.038", "0.50 | 0.32 | 0.016 | 0.017", "0.75 | 0.48 | 0.037 | 0.004", "1.00 | 0.64 | 0.066 | 0.000", "2.42 | 1.55 | 0.404 | 0.147", "3.85 | 2.47 | (1.026) | 0.616", "5.23 | 3.35 | – | 1.418", "6.63 | 4.25 | – | 2.620"]}, "host_crystal": {"primitive_cell_Å": ["0.0000 2.7221 -2.7221", "-2.7221 -2.7221 0.0000", "0.0000 2.7221 2.7221"], "supercell_matrix": [[-3, -6, -3], [-3, 0, 3], [-3, 0, -3]], "nearest_image_Å": 16.3, "means_over_directions_in_HSE06": {"optical_permittivity": 11.22, "static_permittivity": 11.2}, "masses_of_one_band_and_valley_in_HSE06": {"electron": {"density_of_states": 0.32, "harmonic_mean": 0.26}, "hole": {"density_of_states": 0.57, "harmonic_mean": 0.22}}}, "run_times": ["HSE06 relaxation and search for lower electronic states in our DFT code, 3 runs (216 atoms): 30 to 65 s each on one H100.", "HSE06 in our DFT code: both charges' relaxations, the points of both curves, and the searches for lower electronic states (216 atoms): 409 s on one H100.", "HSE06 relaxation of the perfect supercell, and band edges in the primitive cell, in our DFT code (216 atoms): 14 s on one H100.", "HSE06 electron–phonon couplings with the band edges in our DFT code (216 atoms): 324 s on one H100.", "DD-r²SCAN in our DFT code: both charges' relaxations, the points of both curves, and the searches for lower electronic states (216 atoms): 888 s on one H100.", "DD-r²SCAN relaxation of the perfect supercell, and band edges in the primitive cell, in our DFT code (216 atoms): 21 s on one H100.", "HISS in our DFT code: both charges' relaxations, the points of both curves, and the searches for lower electronic states (216 atoms): 568 s on one H100.", "HISS relaxation of the perfect supercell, and band edges in the primitive cell, in our DFT code (216 atoms): 37 s on one H200.", "r²SCAN in our DFT code: both charges' relaxations, the points of both curves, and the searches for lower electronic states (216 atoms): 3,961 s on 32 vCPUs (Intel Xeon).", "r²SCAN relaxation of the perfect supercell, and band edges in the primitive cell, in our DFT code (216 atoms): 62 s on 32 vCPUs (AMD EPYC)."]}